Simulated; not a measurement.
{"formula": "Mo12NiSi3", "space_group": "Pmmm", "property": "orbital make-up of the electronic states", "method": {"name": "r²SCAN, with Löwdin's projections of the states", "program": "our DFT code", "known_error": "In our tests on 61 crystals, our DFT code and VASP agreed within 0.05 eV on a centre and 1 point on a share nine times in ten, but another choice of orbitals often changes a share by 10 to 60% of itself, and typically moves a centre by 0.1 eV, or by 0.3 for an early metal's d and 0.7 for a metal's p."}, "notes": ["Our DFT code projects the states on free atoms' orbitals, made orthogonal by Löwdin's method, and our own script averages over energy, so counts and shares are approximate.", "A shell's centre is the mean energy of the middle 80% of its filled states, over all its element's atoms, and its marks are the means around their 10% and 90% points. Its count includes its share of the bonds, so a formally empty shell has one too.", "Energies are from the Fermi level, and states are counted down to −12 eV, or −17 for Mo 4d and Si 3p. A shell may have gaps between its marks, so its centre is a mean and needn't be a level. Weight in a distant band can pull a mark far out, and the centre too.", "Densities of states are of both spins, and are converged to about 5%, except beside narrow peaks and in dips. Those at the Fermi level are averaged over about 0.1 eV, so beside a steep edge they take in its tail.", "The rest of the states lies in shells that aren't named, such as most elements' outer s, or in no orbital, as between the atoms. Most metals' empty p shells aren't projected on, so their neighbours' counts and shares take in part of that weight."], "values": {"filled_shells": {"Mo 4d": {"electrons_per_atom": 5.3, "centre_eV": -2.99, "lower_mark_eV": -5.3, "upper_mark_eV": -0.9}, "Ni 3d": {"electrons_per_atom": 8.7, "centre_eV": -2.08, "lower_mark_eV": -3.6, "upper_mark_eV": -0.6}, "Si 3p": {"electrons_per_atom": 2.8, "centre_eV": -4.35, "lower_mark_eV": -6.0, "upper_mark_eV": -1.6}}, "states_at_the_fermi_level_per_eV_per_atom": 0.45, "mean_states_per_eV_per_atom_in_ranges_from_the_fermi_level": {"−1.5 to 0 eV": 0.74, "−0.3 to 0 eV": 0.45, "0 to 0.3 eV": 0.51, "0 to 1.5 eV": 0.61}, "shares_at_the_fermi_level_percent": {"Mo 4d": 78, "Ni 3d": 11, "Si 3p": 5, "the rest": 7}, "states_at_the_fermi_level_per_eV_per_atom_of_its_element": {"Mo 4d": 0.47, "Ni 3d": 0.78, "Si 3p": 0.11}}, "structure": {"cell": {"a": 4.877, "b": 4.878, "c": 9.762}, "sites": [["Mo", "2m", 0, 0.2471, 0], ["Mo", "2n", 0, 0.2513, 0.5], ["Mo", "2s", 0.5, 0, 0.1256], ["Mo", "2s", 0.5, 0, 0.3752], ["Mo", "4x", 0.2492, 0.5, 0.249], ["Ni", "1f", 0.5, 0.5, 0], ["Si", "1h", 0.5, 0.5, 0.5], ["Si", "2q", 0, 0, 0.2496]], "relaxed_in": "r²SCAN", "starting_structure": "a calculated one from the Materials Project"}, "ground_state": {"method": "r²SCAN", "program": "our DFT code", "energy_above_hull_meV_per_atom": 18, "magnetic_order": "none"}, "notes_on_the_results": {"notes": ["Within 1.5 eV of the Fermi level the density of states, per eV and atom and averaged over about 0.1 eV, is highest (0.99) at the upper end of that range. Within 1.5 eV of the Fermi level it is lowest (0.44) at −0.05 eV."]}, "run_times": {"this_property": ["Our DFT code, r²SCAN single point with density of states (16 atoms, 196 k-points, 1,372-point k-mesh for the density of states): 47 s on 16 vCPUs (AMD EPYC)."]}}